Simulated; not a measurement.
{"formula": "AgTaS3", "space_group": "Cmcm", "property": "point defect", "of": {"defect": "Ag on Ta's site"}, "method": {"name": "HSE06 supercell at one k-point, with the atoms held where r²SCAN left them after a search in PBEsol, and corrected for its size", "program": "VASP 6.6.1, with our DFT code for the band gap and the permittivities, and pydefect 0.10.1 for the correction", "known_error": "This sort of defect wasn't checked systematically, but donors' levels deeper than 0.1 eV were 0.3 eV from measured ones on average, and anion vacancies' 0.5 eV; those tests had no host whose gap r²SCAN closes."}, "notes": ["Charges from −2 to −4 were calculated, in a supercell of 50 atoms whose images lie 10.3 Å apart. There, at one mean-value k-point, away from Γ, VASP relaxed eleven defect structures with PBEsol, and then, with r²SCAN, the best at each charge that the defect held. A relaxation stops, often at its first step in the second functional, once it is predicted to gain under 4 meV more in the first or 8 meV in the second, and that gain is counted. One that runs out of steps may have up to 50 meV left. The size correction (after Kumagai and Oba) uses a static permittivity of 12 to 20 by axis, from our DFT code's perturbation theory with r²SCAN. That functional gives this crystal next to no gap, so the permittivity is a rough one, from a coarse k-mesh that avoids the points of high symmetry, and with the response to a field in HSE06.", "VASP then ran HSE06 on one of the defect's structures and on the perfect cell, with the atoms held. Those are the states that were stable in r²SCAN or might become so, with any other spin that lay lowest in PBEsol but that neither of the two could hold, and the hybrid hasn't tested any other charge. The valence-band top is the perfect cell's highest level, moved by r²SCAN's step from its k-point to the true top, and the gap of 0.4 eV is HSE06's by our DFT code.", "A shallow level's depth isn't the hybrid's own, since the model takes its mass and permittivity from the study in r²SCAN.", "The values leave out spin–orbit coupling.", "The remaining notes are on the crystal's structure and ground state.", "A real form can lie above another if it is made at high pressure or temperature. DFT can also misrank two forms, as r²SCAN puts rutile above anatase, and hcp Co above bcc.", "r²SCAN puts Cu's and Ag's filled d levels too high, so such a compound's gap is typically 0.6 to 1.1 eV too narrow, and can close."], "caution": "Some of these results are doubtful; see the notes after them.", "values": {"host_band_gap_eV": 0.39, "stable_charges": [0, -1, -2], "further_charges_may_be_stable": true, "transition_levels": [{"charges": "0/-1", "above_valence_band_eV": 0.02, "below_conduction_band_eV": 0.36, "kind": "shallow acceptor"}, {"charges": "-1/-2", "above_valence_band_eV": 0.09, "below_conduction_band_eV": 0.3, "kind": "shallow acceptor"}]}, "structure": {"cell": {"a": 3.387, "b": 14.139, "c": 7.781}, "sites": [["Ag", "4a", 0, 0, 0], ["Ta", "4c", 0, 0.2627, 0.25], ["S", "4c", 0, 0.8962, 0.25], ["S", "8f", 0, 0.3266, 0.5707]], "relaxed_in": "r²SCAN", "starting_structure": "a measured one from the Crystallography Open Database"}, "ground_state": {"method": "r²SCAN", "program": "our DFT code", "energy_above_hull_meV_per_atom": 11, "magnetic_order": "none"}, "notes_on_the_results": {"notes": ["As the Fermi level rises through the gap, the defect's charge goes from 0 to −1, then −2. (0/−1) is shallow: no supercell had that charge, and a hydrogen-like model with a calculated band mass of 0.42 free-electron masses binds it by roughly 0.024 eV. (−1/−2) is shallow: no supercell had that charge, and a hydrogen-like model with a calculated band mass of 0.42 free-electron masses binds it by roughly 0.094 eV. No positive state was found to be stable in the gap.", "Counting from the valence-band top, the study from r²SCAN's energies, in the same gap, has (0/−1) shallow, about 0.024 eV from the valence-band top by a hydrogen-like model; (−1/−2) shallow, about 0.094 eV from the valence-band top by a hydrogen-like model.", "At a charge of −2, it has 4 S at 2.39 Å, where Ta had 8 S at 2.53 to 2.65 Å (of which 4 S are now 3.32 to 3.60 Å away), and lies 1.2 Å off the site.", "Where Ag has a partly filled d or f shell, its levels are less sure, since its structures and spins come from semilocal functionals, and a hybrid too can misplace such a shell. No run was made at a charge of 0 and −1, so a deeper state there isn't ruled out. No run was made at a positive charge, since the search stops where PBEsol shows no level of the defect's own for more holes, so such a state isn't ruled out.", "With so narrow a gap in r²SCAN the bands are far from parabolic, so the band mass is rough, and so is a shallow level's depth. Only the nearest neighbours are listed, so longer bonds may be left out.", "In r²SCAN the crystal's bands meet or nearly do, so its step to the valence-band top is rough.", "The remaining notes are on the crystal's structure and ground state.", "The crystal lies 11 meV per atom above another structure of this formula, one from our own calculations in space group P-1."]}, "run_times": {"this_property": ["Our DFT code, r²SCAN single point (10 atoms, 60 k-points): 10 s on 4 vCPUs (Intel Xeon).", "Our DFT code, HSE06 single point with band energies, 2 runs (10 atoms, 80 k-points): 31 s (bands at 1 k-point) and 58 s (bands at 6 k-points) on 16 vCPUs (AMD EPYC).", "Our DFT code, HSE06 single point (10 atoms, 80 k-points): 23 s on 16 vCPUs (AMD EPYC).", "Our DFT code, r²SCAN single point with band energies (10 atoms, 108 k-points, bands at 4 k-points): 14 s on 4 vCPUs (Intel Xeon).", "Our DFT code, r²SCAN DFPT permittivity and Born charges with their ground state, stopped by an error (10 atoms, 60 k-points): 3.4 min on 16 vCPUs (Intel Xeon).", "Our DFT code, HSE06 DFPT permittivity and Born charges with their ground state (10 atoms, 60 k-points): 7.6 min on 32 vCPUs (AMD EPYC).", "Our DFT code, r²SCAN DFPT Γ-point phonons with their ground state (10 atoms, 60 k-points): 8.9 min on 16 vCPUs (Intel Xeon).", "pydefect, finite-size charge corrections, 17 runs: 2 to 3 s each on 4 vCPUs, summing to 36 s.", "Its runs, timed or not, include those on the perfect crystal, and the semilocal search for the defect's structures."]}}